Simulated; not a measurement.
{"formula": "Mn3RhTe8", "space_group": "R-3m", "property": "one free layer's structure and bands, and the energy to peel it off the crystal", "method": {"name": "r²SCAN+rVV10", "program": "dft", "known_error": "Layers with moments or a Hubbard U are all but untested against measurement, and in our tests of r²SCAN+rVV10 on others its exfoliation energies lay within the wide scatter of measurements for three crystals and 35% under the one measurement for a fourth, and of gapless layers only graphene has been compared, whose work function it put 0.3 eV too low."}, "notes": ["Energies are for each Å² that the layer has in the crystal.", "The layer's values leave out spin–orbit coupling.", "The free layer keeps the order of spins that it has within the crystal, and no other was tried.", "r²SCAN can give a metal moments that the real one lacks, so the layer's may be false, and so may the bands that it has with them.", "The shortest contact between the crystal's layers is Te–Te.", "The layer was relaxed with about 14 Å of vacuum between its images, keeping its symmetry, and wasn't tested for distortions or unstable vibrations. Its cell is converged to about 0.3% by its stress, with any steps made between relaxations in fixed cells.", "The space group and the ground state are the bulk crystal's, as are the sizes of the errors in the later notes, though their warnings about the method hold for the layer too.", "The remaining notes are on the crystal's structure and ground state.", "r²SCAN+rVV10 can give a metal moments that are too large, or that the real one lacks, and can choose the wrong order."], "caution": "Some of these results are doubtful; see the notes after them.", "structure": {"free_layer": {"layer_group_in_its_standard_setting": "p-3m1", "cell": {"a": 7.534, "b": 7.534, "gamma": 120.0}, "columns": ["element", "x", "y", "height_Å", "moment_within_its_sphere_μB"], "atoms": [["Mn", 0.0, 0.5, 0.0, 3.45], ["Mn", 0.5, 0.0, 0.0, 3.45], ["Mn", 0.5, 0.5, 0.0, 3.45], ["Rh", 0.0, 0.0, 0.0, -0.03], ["Te", 0.3333, 0.6667, -1.57, -0.17], ["Te", 0.3291, 0.1646, -1.562, -0.13], ["Te", 0.8354, 0.1646, -1.562, -0.13], ["Te", 0.8354, 0.6708, -1.562, -0.13], ["Te", 0.1646, 0.3292, 1.562, -0.13], ["Te", 0.1646, 0.8354, 1.562, -0.13], ["Te", 0.6708, 0.8354, 1.562, -0.13], ["Te", 0.6667, 0.3333, 1.57, -0.17]], "relaxed_in": "r²SCAN+rVV10"}, "bulk_crystal": {"cell": {"a": 7.676, "c": 18.774}, "sites": [["Mn", "9d", 0.5, 0, 0.5], ["Rh", "3b", 0, 0, 0.5], ["Te", "6c", 0, 0, 0.2482], ["Te", "18h", 0.1643, 0.8357, 0.5805]], "relaxed_in": "r²SCAN+rVV10", "starting_structure": "a calculated one from the Alexandria database"}}, "values": {"exfoliation_energy_meV_per_Å2": 22.9, "exfoliation_energy_meV_per_atom": 97, "exfoliation_energy_from_a_better_stacking_meV_per_Å2": 24.8, "layer_band_gap_eV": 0.0, "layer_states_at_fermi_level_per_eV_per_atom": 0.28, "layer_work_function_eV": 4.98, "layer_magnetic_order": "ferromagnetic", "layer_net_moment_μB_per_formula_unit": 8.81, "layer_thickness_between_outermost_nuclei_Å": 3.14, "layer_strain_when_freed_percent": -1.8, "layer_spacing_in_the_crystal_Å": 6.26, "shortest_contact_between_layers_Å": 3.89}, "ground_state": {"method": "r²SCAN+rVV10", "program": "dft", "energy_above_hull_meV_per_atom": 36, "magnetic_order": "ferromagnetic"}, "notes_on_the_results": {"notes": ["By an estimate from runs of rigid layers, the crystal would gain 1.8 meV/Å² by sliding its layers to another stacking."]}, "run_times": {"this_property": ["r²SCAN+rVV10 single point, 10 runs (12 atoms, spin-polarised): from 13 s (64 k-points, cell with vacuum) to 2.4 min (704 k-points) on 16 vCPUs, summing to 11 min.", "r²SCAN+rVV10 relaxation in a fixed cell, 3 runs (12 atoms, 64 k-points, spin-polarised, cell with vacuum): from 18 s to 21 s (both of those: 5 steps) on 16 vCPUs (AMD EPYC), summing to 59 s.", "r²SCAN+rVV10 single point with band energies (12 atoms, 64 k-points, bands at 51 k-points, spin-polarised, cell with vacuum): 37 s on 16 vCPUs (AMD EPYC).", "Together these used 3.3 vCPU-hours."]}}